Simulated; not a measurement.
{"formula": "HfTiNi2Cu2Al2", "space_group": "P-4m2", "property": "Bader charges", "method": {"name": "r²SCAN, with Bader's analysis of the density", "program": "our DFT code", "known_error": "In our tests on over 100 crystals, our DFT code's and VASP's mean charges of an element differed by 0.01 e in the median, and by about 0.3 e at most, in perchlorates, where our DFT code's match a calculation with all the electrons."}, "notes": ["Sites are numbered by element in the order of the structure's list, and are given only where an element's atoms differ by 0.05 e or more.", "A Bader charge is not an oxidation state: in a salt it's usually smaller, and in an alloy it also counts how the atoms share the space.", "Our own script averages the atoms' charges, and gives any maximum of the density on a bond between two like atoms of a non-metal or metalloid to those atoms.", "Electrons between the atoms, as in an electride, count as an atom's unless the density has a maximum there.", "The values leave out spin–orbit coupling."], "values": {"mean_charges_e": {"Hf": 1.5, "Ti": 1.38, "Ni": -1.56, "Cu": -1.13, "Al": 1.26}, "charges_of_unlike_sites_e": {"Al1": 1.04, "Al2": 1.47}, "mean_basin_volumes_Å3": {"Hf": 13.2, "Ti": 9.8, "Ni": 17.6, "Cu": 16.1, "Al": 8.9}}, "structure": {"cell": {"a": 4.239, "c": 6.028}, "sites": [["Hf", "1a", 0, 0, 0], ["Ti", "1c", 0.5, 0.5, 0.5], ["Ni", "2g", 0, 0.5, 0.2627], ["Cu", "2g", 0, 0.5, 0.7347], ["Al", "1b", 0.5, 0.5, 0], ["Al", "1d", 0, 0, 0.5]], "relaxed_in": "r²SCAN", "starting_structure": "a calculated one from the Open Quantum Materials Database"}, "ground_state": {"method": "r²SCAN", "program": "our DFT code", "energy_above_hull_meV_per_atom": 9, "magnetic_order": "none"}, "run_times": {"this_property": ["Our DFT code, r²SCAN single point with Bader charges (8 atoms, 768 k-points): 48 s on 4 vCPUs (AMD EPYC)."]}}